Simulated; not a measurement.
{"material": "amorphous SiO₂/largely crystalline HfO₂ with an oxide layer of Tl, at 10.9×10¹⁴ cations/cm²", "family": "thinner and thicker dipole layers between amorphous silica and largely crystalline hafnia", "design": {"dopant": "Tl", "codopant": null, "share": 50, "cations": 12}, "added_cations_1e14_per_cm2": {"Tl": 10.88}, "method": "Learned potentials made this structure. NEP89 quenched the two films, and PET-MAD relaxed them, and then, with every mass set to 25 u, melted the middle of the stack at 5000 K, held it at 3200 K for 4.5 ps, cooled it to 1400 K in 9 ps and then to 100 K, and relaxed it. r²SCAN at 500 eV (PAW, Γ point, dipole correction) then relaxed it for up to 12 steps, towards 0.12 eV/Å. Atoms tagged 0 stayed where the potentials put them, and those tagged 2 moved as one body. The undoped stacks' and crystalline oxides' values were calculated beforehand in the DFT code, with the same PAW files. A threshold shift is the vacuum step of a blank, which is the same stack with a layer of HfO₂, less this stack's. The blank's layer has as many cations as this one. What HSE06 adds to the blank is taken from a blank with eight. No cell was tested for whether bonds still join the silica to the hafnia.", "check_against_measurements": "At this dose the method failed its check. With La, Al and Y, mean shifts from the blank were 0.37 V off, where predicting no shift gives 0.29, though the three came out in the measured order. From the stack with no layer, which wasn't the check's zero, they were 0.20 V off. The measured values were interpolated or scaled from other doses, and the other elements and quantities are unchecked at this one. No measured shift was compared for Tl.", "limits": "There is no silicon channel, gate metal or fixed charge, and the layer was put at the interface by hand. The potentials have no explicit long-range electrostatics. PET-MAD's energies favour large dipoles more than r²SCAN's do, so it probably exaggerates differences between layers. The slab's free faces can set its gap. The melt's height is fixed by an assumed volume for each oxide, which the added thickness mostly repeats.", "note": "This is one small glass. Its step scatters from glass to glass by 0.6 to 1.2 V, depending on the layer, so only the mean of many is a prediction. A state's shares are as the DFT code divides it among the atoms, and another division would give other shares.", "zero_of_the_shifts": "The blank only adds HfO₂ to HfO₂, which should shift nothing, yet its vacuum step lies 0.41 ± 0.05 V from that of the stack with no layer, for an unknown cause. So the zero of these shifts is unsure by about that much, and those from the blank were mostly more negative than the measured ones.", "threshold_shift_of_all_cells_V": {"mean": -1.462, "standard_error": 0.076, "cells": 119, "mean_from_the_stack_with_no_layer": -1.042}, "r2SCAN": {"vacuum_step_hafnia_less_silica_eV": -0.965, "slab_gap_eV": 2.407, "highest_filled_state_shares": {"Si": 0.0, "O": 0.59, "Hf": 0.04, "Tl": 0.37}, "lowest_empty_state_shares": {"Si": 0.0, "O": 0.27, "Hf": 0.06, "Tl": 0.67}, "threshold_shift_V": -0.758, "largest_force_left_eV_per_angstrom": 0.095, "dopants": {"Tl": {"effective_coordination_number": 2.81, "oxygen_bond_angstrom": 2.541, "share_of_its_oxygens_on_Si": 0.46, "share_of_its_oxygens_on_Hf": 0.54}}, "Si_O_Si_bridges": 45, "oxygens_on_one_Si": 6, "O_O_bonds": 0}, "structure_from_the_learned_potentials": {"cell_angstrom": [10.5, 10.5, 30.0], "elements": "Si Si O O Si O O Si O Si Si Si O O O O Si Si O O O O Si O O O O O Si O Si O O O O O Si O Si O Si O O O O O O O O O Si O Si Si Si Si O Si O O O O O Si Si O O O O O O Si O O O O O O Hf O O O O O Hf O O Hf O Hf O O Hf O O O Hf Hf O Hf Hf O O Hf O O O O Hf Hf O Hf Hf Hf O O O O Hf O O O O O O O Hf O Hf Hf O O Hf O O O O Hf Hf Hf O Hf O O O O Tl O Tl Tl Tl Tl Tl Tl Tl Tl O Tl Tl O Tl O", "tags": "100111101110010111010010101001011010100111000111111010001110000100111010112212212112222221111121121222211212222121211112221111112122212121211122111111111111111111", "positions_angstrom": [[7.535, 6.165, 13.547], [10.06, 7.42, 6.128], [2.42, 7.739, 7.267], [3.466, 7.925, 9.587], [10.127, 0.681, 12.497], [0.802, 3.459, 9.342], [6.571, 3.773, 10.526], [6.4, 3.985, 6.675], [5.283, 9.779, 9.931], [3.434, 4.532, 11.323], [7.137, 0.782, 12.397], [7.18, 6.887, 5.822], [9.618, 8.591, 7.18], [4.684, 4.144, 12.324], [2.889, 2.609, 8.191], [0.61, 9.251, 9.309], [10.304, 3.25, 10.584], [7.768, 4.153, 9.481], [6.654, 5.325, 5.732], [8.785, 6.557, 12.58], [2.307, 5.9, 5.471], [6.117, 7.909, 5.092], [6.213, 3.687, 12.114], [0.992, 3.598, 6.665], [4.082, 4.322, 9.833], [8.722, 7.001, 5.263], [1.806, 8.383, 11.609], [6.251, 1.048, 8.239], [8.091, 9.01, 7.545], [7.087, 4.71, 12.994], [3.432, 8.661, 8.117], [1.938, 0.615, 10.467], [2.215, 3.631, 11.753], [0.709, 1.144, 8.112], [8.896, 3.06, 9.755], [4.889, 4.062, 7.244], [9.383, 6.011, 11.169], [2.571, 5.163, 7.945], [4.986, 8.916, 5.717], [10.087, 9.728, 11.735], [1.523, 0.084, 9.045], [10.206, 7.26, 10.604], [0.806, 8.001, 5.224], [0.138, 6.085, 6.889], [6.625, 2.439, 6.094], [6.31, 9.993, 12.952], [7.267, 0.796, 10.782], [8.295, 5.629, 9.998], [10.349, 1.988, 11.57], [6.402, 7.315, 13.305], [3.221, 7.704, 11.179], [2.778, 10.134, 8.11], [0.402, 8.7, 10.799], [1.266, 2.675, 8.0], [3.678, 4.028, 8.311], [6.469, 0.862, 6.614], [3.186, 6.136, 11.496], [5.442, 8.65, 13.333], [6.432, 2.211, 12.772], [7.447, 4.266, 7.874], [7.717, 10.283, 6.558], [4.834, 8.659, 7.323], [3.55, 8.438, 5.03], [6.588, 0.05, 9.506], [1.484, 5.181, 6.72], [7.299, 7.582, 7.308], [10.193, 4.644, 11.439], [7.771, 9.473, 9.047], [8.596, 0.793, 13.1], [5.354, 0.035, 5.689], [4.328, 8.41, 12.136], [2.321, 7.546, 5.652], [6.713, 4.706, 17.575], [10.181, 2.379, 19.03], [3.584, 4.391, 24.919], [6.029, 7.886, 24.967], [7.706, 0.874, 21.281], [6.349, 6.134, 23.155], [7.466, 0.886, 23.434], [7.986, 6.216, 19.301], [3.628, 6.13, 22.958], [5.8, 1.066, 17.749], [4.726, 8.792, 14.75], [8.883, 9.633, 22.958], [7.467, 4.385, 23.441], [8.837, 7.886, 24.915], [3.583, 0.886, 24.91], [2.218, 7.883, 23.436], [6.024, 0.881, 24.959], [0.807, 4.152, 18.662], [5.221, 9.304, 19.711], [10.353, 9.926, 19.085], [9.187, 9.601, 20.763], [7.698, 4.422, 21.298], [8.831, 0.888, 24.911], [6.666, 7.629, 17.471], [8.248, 6.219, 17.094], [10.131, 6.133, 24.544], [2.825, 7.859, 21.147], [2.218, 4.385, 23.441], [4.882, 9.631, 24.538], [6.348, 2.636, 23.152], [1.103, 9.634, 23.156], [6.55, 4.565, 19.529], [2.27, 2.59, 19.255], [6.028, 4.381, 24.97], [10.241, 7.827, 20.752], [8.876, 2.639, 22.958], [4.88, 6.132, 24.546], [2.214, 0.886, 23.439], [3.627, 2.642, 22.96], [9.207, 6.191, 20.936], [7.469, 7.883, 23.44], [3.5, 2.645, 20.85], [1.099, 6.133, 23.149], [10.193, 0.926, 21.178], [4.714, 3.948, 19.987], [7.683, 7.903, 21.289], [8.977, 2.625, 20.767], [8.835, 4.391, 24.916], [3.631, 9.631, 22.954], [1.098, 2.634, 23.149], [2.334, 0.879, 21.343], [2.236, 5.596, 19.062], [2.499, 4.366, 21.409], [10.177, 4.481, 20.491], [1.017, 0.912, 19.659], [9.862, 5.08, 17.576], [10.13, 9.633, 24.545], [3.414, 5.986, 20.607], [0.779, 7.881, 24.966], [0.774, 0.886, 24.968], [4.88, 2.634, 24.545], [4.816, 1.083, 20.749], [0.778, 4.382, 24.966], [9.44, 7.748, 16.862], [3.587, 7.884, 24.909], [3.579, 9.743, 20.748], [10.129, 2.634, 24.543], [6.623, 7.896, 19.465], [5.315, 6.388, 19.946], [6.409, 0.732, 19.586], [6.354, 9.632, 23.147], [8.877, 6.136, 22.958], [7.743, 9.663, 19.275], [7.9, 6.011, 15.095], [4.774, 6.784, 16.17], [2.577, 10.148, 19.109], [3.978, 0.883, 11.249], [0.074, 1.685, 16.118], [0.703, 5.527, 15.45], [7.223, 2.579, 16.419], [2.627, 2.424, 13.663], [3.931, 10.493, 16.807], [3.814, 3.455, 17.103], [1.738, 8.997, 14.28], [0.699, 0.666, 13.699], [1.058, 8.058, 18.059], [8.14, 9.624, 16.489], [7.378, 2.636, 19.439], [6.131, 7.316, 9.886], [1.449, 3.606, 16.8]]}, "structure_after_r2SCAN": {"cell_angstrom": [10.5, 10.5, 30.0], "elements": "Si Si O O Si O O Si O Si Si Si O O O O Si Si O O O O Si O O O O O Si O Si O O O O O Si O Si O Si O O O O O O O O O Si O Si Si Si Si O Si O O O O O Si Si O O O O O O Si O O O O O O Hf O O O O O Hf O O Hf O Hf O O Hf O O O Hf Hf O Hf Hf O O Hf O O O O Hf Hf O Hf Hf Hf O O O O Hf O O O O O O O Hf O Hf Hf O O Hf O O O O Hf Hf Hf O Hf O O O O Tl O Tl Tl Tl Tl Tl Tl Tl Tl O Tl Tl O Tl O", "tags": "100111101110010111010010101001011010100111000111111010001110000100111010112212212112222221111121121222211212222121211112221111112122212121211122111111111111111111", "positions_angstrom": [[7.455, 6.295, 13.426], [10.06, 7.42, 6.128], [2.42, 7.739, 7.267], [3.453, 7.948, 9.588], [10.119, 0.686, 12.444], [0.795, 3.473, 9.332], [6.541, 3.769, 10.489], [6.4, 3.985, 6.675], [5.314, 9.767, 9.921], [3.421, 4.587, 11.314], [7.146, 0.847, 12.364], [7.18, 6.887, 5.822], [9.618, 8.591, 7.18], [4.647, 4.124, 12.307], [2.889, 2.609, 8.191], [0.604, 9.251, 9.262], [10.294, 3.287, 10.579], [7.754, 4.15, 9.471], [6.654, 5.325, 5.732], [8.692, 6.681, 12.445], [2.307, 5.9, 5.471], [6.117, 7.909, 5.092], [6.19, 3.732, 12.078], [0.992, 3.598, 6.665], [4.066, 4.351, 9.827], [8.722, 7.001, 5.263], [1.732, 8.35, 11.58], [6.251, 1.048, 8.239], [8.091, 9.01, 7.545], [7.024, 4.825, 12.904], [3.432, 8.661, 8.117], [1.912, 0.591, 10.469], [2.153, 3.753, 11.736], [0.709, 1.144, 8.112], [8.893, 3.072, 9.745], [4.889, 4.062, 7.244], [9.338, 6.051, 11.1], [2.571, 5.163, 7.945], [4.986, 8.916, 5.717], [10.039, 9.75, 11.654], [1.517, 0.079, 9.034], [10.17, 7.271, 10.497], [0.806, 8.001, 5.224], [0.138, 6.085, 6.889], [6.625, 2.439, 6.094], [6.266, 10.09, 12.891], [7.284, 0.842, 10.752], [8.262, 5.636, 9.942], [10.352, 2.025, 11.564], [6.305, 7.425, 13.217], [3.186, 7.76, 11.178], [2.778, 10.134, 8.11], [0.361, 8.702, 10.744], [1.266, 2.675, 8.0], [3.678, 4.028, 8.311], [6.469, 0.862, 6.614], [3.267, 6.197, 11.518], [5.373, 8.776, 13.292], [6.472, 2.282, 12.756], [7.447, 4.266, 7.874], [7.717, 10.283, 6.558], [4.834, 8.659, 7.323], [3.55, 8.438, 5.03], [6.608, 0.055, 9.503], [1.484, 5.181, 6.72], [7.299, 7.582, 7.308], [10.134, 4.686, 11.424], [7.792, 9.48, 9.047], [8.6, 0.81, 13.071], [5.354, 0.035, 5.689], [4.23, 8.552, 12.127], [2.321, 7.546, 5.652], [6.531, 5.053, 17.369], [9.997, 2.723, 18.802], [3.413, 4.744, 24.683], [5.858, 8.238, 24.73], [7.528, 1.223, 21.046], [6.178, 6.487, 22.918], [7.294, 1.239, 23.198], [7.809, 6.562, 19.087], [3.457, 6.483, 22.722], [5.651, 1.433, 17.512], [4.676, 8.961, 14.707], [8.711, 9.986, 22.721], [7.295, 4.738, 23.204], [8.665, 8.239, 24.679], [3.412, 1.239, 24.673], [2.046, 8.236, 23.2], [5.853, 1.234, 24.723], [0.647, 4.483, 18.434], [5.051, 9.659, 19.482], [10.176, 10.274, 18.863], [9.008, 9.953, 20.532], [7.528, 4.774, 21.069], [8.659, 1.241, 24.675], [6.502, 7.955, 17.262], [8.115, 6.562, 16.913], [9.959, 6.486, 24.307], [2.663, 8.208, 20.902], [2.046, 4.738, 23.204], [4.711, 9.984, 24.302], [6.176, 2.989, 22.916], [0.931, 9.987, 22.92], [6.364, 4.92, 19.315], [2.104, 2.929, 19.016], [5.857, 4.734, 24.734], [10.07, 8.176, 20.546], [8.705, 2.992, 22.722], [4.708, 6.485, 24.31], [2.043, 1.238, 23.202], [3.456, 2.994, 22.724], [9.043, 6.537, 20.706], [7.298, 8.236, 23.204], [3.324, 3.0, 20.618], [0.927, 6.486, 22.913], [10.019, 1.278, 20.958], [4.529, 4.306, 19.757], [7.516, 8.256, 21.058], [8.806, 2.98, 20.533], [8.663, 4.744, 24.68], [3.459, 9.984, 22.718], [0.926, 2.987, 22.913], [2.155, 1.231, 21.107], [2.079, 5.928, 18.817], [2.32, 4.715, 21.173], [10.014, 4.826, 20.27], [0.839, 1.258, 19.434], [9.725, 5.448, 17.398], [9.958, 9.986, 24.309], [3.238, 6.33, 20.366], [0.608, 8.234, 24.73], [0.602, 1.238, 24.731], [4.708, 2.987, 24.309], [4.636, 1.438, 20.504], [0.606, 4.734, 24.73], [9.265, 8.106, 16.643], [3.415, 8.237, 24.672], [3.408, 10.096, 20.508], [9.957, 2.987, 24.307], [6.448, 8.247, 19.249], [5.14, 6.744, 19.715], [6.234, 1.074, 19.362], [6.182, 9.985, 22.91], [8.705, 6.489, 22.721], [7.57, 10.013, 19.039], [7.882, 6.165, 14.95], [4.514, 7.065, 16.203], [2.407, 10.504, 18.876], [3.995, 1.001, 11.109], [-0.028, 1.831, 16.008], [0.468, 5.699, 15.154], [7.233, 2.953, 16.332], [2.56, 2.45, 13.604], [3.793, 10.843, 16.604], [3.641, 3.77, 16.88], [1.705, 9.03, 14.261], [0.696, 0.647, 13.635], [0.868, 8.386, 17.854], [7.936, 9.959, 16.276], [7.208, 2.986, 19.213], [6.106, 7.336, 9.917], [1.23, 3.861, 16.565]]}, "run_times": ["melt and quench of 2 cells with the learned potential PET-MAD, 64 runs (162 atoms): 2,665 to 5,609 s each on 4 vCPUs (AMD EPYC, Intel Xeon).", "r²SCAN relaxation, 119 runs (162 atoms): 107 to 829 s each on 16 vCPUs (AMD EPYC, Intel Xeon).", "HSE06 single point, 4 runs (162 atoms): 426 to 900 s each on 16 vCPUs (AMD EPYC, Intel Xeon)."]}